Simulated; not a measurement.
{"formula": "ScPd2Al", "space_group": "Fm-3m", "property": "surface energy and work function", "of": {"face": "(1 1 1)", "termination": "half a plane of Al, with Pd at 0.92 Å beneath it as cut"}, "method": {"name": "r²SCAN on a slab", "program": "dft", "known_error": "In our r²SCAN tests, work functions were 0.2 eV too low on average and up to 0.7 (37 faces of 16 crystals), and five elements' mean surface energies within 21% of measurement; compounds' are untested."}, "notes": ["The surface stress is rough: in our test on one face of a metal, it went from 0.8 to 1.9 N/m with the mesh and the thickness.", "The cut leaves half of one plane on each side, and a face that ends in a whole plane can have very different values.", "The cut breaks 23.0 Pd–Al (2.75 Å), 17.2 Pd–Pd (3.17 Å), 17.2 Sc–Al (3.17 Å) and 11.5 Sc–Pd (2.75 Å) bonds per nm², for the two new faces together.", "The slab is bare and stoichiometric. A learned potential (PET-OMat) chose its cut and starting positions, from which r²SCAN relaxed it. A reconstruction may have been missed, and no other thickness was tried."], "caution": "The crystal's structure or ground state is in some doubt; see the notes after the results.", "structure": {"cell": {"a": 6.342}, "sites": [["Sc", "4a", 0, 0, 0], ["Pd", "8c", 0.25, 0.25, 0.25], ["Al", "4b", 0.5, 0.5, 0.5]], "relaxed_in": "r²SCAN", "starting_structure": "a calculated one from the Materials Project", "slab": {"atoms": 32, "thickness_A": 14.6, "surface_cell": {"a": 4.48, "b": 7.77, "gamma": 90.0}}}, "values": {"surface_energy_J_per_m2": 1.73, "work_function_eV": 4.53, "tensile_surface_stress_averaged_over_directions_N_per_m": 0.2, "outer_atoms_move_out_from_slab_middle_A": {"Al": -0.29}}, "ground_state": {"method": "r²SCAN", "program": "dft", "energy_above_hull_meV_per_atom": 0, "magnetic_order": "none"}, "notes_on_the_results": {"notes": ["Another cut of this face gives 1.59 J/m², as the mean of its two sides.", "Another cut of this face gives 1.62 J/m², as the mean of its two sides.", "The remaining notes are on the crystal's structure and ground state.", "Learned potentials relaxed some other structures of this formula and put them higher, and DFT didn't calculate them, so one may still be lower."]}, "run_times": {"this_property": ["The learned potential PET-OMat, first guess at the structure, which DFT may not use (4 atoms): 10 s on 4 vCPUs (Intel Xeon).", "The learned potential PET-OMat, screening and relaxations of candidate slabs, 3 runs (at most 112 atoms): from 29 s (1 face) to 81 s (8 faces) on 16 vCPUs (AMD EPYC), summing to 2.6 min.", "r²SCAN relaxation in a fixed cell, 2 runs (cell with vacuum): 35 s (16 atoms, 81 k-points, 5 steps) and 1.8 min (28 atoms, 54 k-points, 4 steps) on 4 vCPUs.", "r²SCAN relaxation in a fixed cell, 4 runs (cell with vacuum): from 30 s (20 atoms, 81 k-points, 5 steps) to 56 s (40 atoms, 36 k-points, 4 steps) on 16 vCPUs (Intel Xeon), summing to 3.0 min.", "r²SCAN single point, 6 runs: from 20 s (4 atoms, 3,042 k-points) to 4.1 min (28 atoms, 117 k-points, cell with vacuum) on 4 vCPUs, summing to 6.5 min.", "r²SCAN single point, 5 runs: from 28 s (20 atoms, 169 k-points, cell with vacuum) to 81 s (32 atoms, 91 k-points, cell with vacuum) on 16 vCPUs (Intel Xeon), summing to 4.4 min.", "Together these used 3.3 vCPU-hours.", "These runs were for 6 cuts of its faces together."]}}